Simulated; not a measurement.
{"formula": "Gd2Sn2O7", "space_group": "Fd-3m", "property": "band gap and magnetic moments under pressure", "method": {"name": "r²SCAN, from cells of slightly less and more volume with the shape and atoms relaxed, at 0 K", "program": "dft", "known_error": "In our tests of r²SCAN on nine mostly stiff crystals without moments, the gap's dE/d ln V was on average 1.0 eV from the measured one and its dE/dP 7 meV per GPa, though a soft crystal's error per GPa can be many times that, and those tests say nothing of a magnet's slopes."}, "notes": ["The slopes leave out spin–orbit coupling, which can change them.", "The remaining notes are on the crystal's structure and ground state.", "The gap in r²SCAN is typically 20 to 30% too narrow, by our tests.", "r²SCAN can choose the wrong magnetic order, or give one to a crystal that really has none."], "structure": {"origin_choice": 2, "cell": {"a": 10.478}, "sites": [["Gd", "16c", 0, 0, 0], ["Sn", "16d", 0.5, 0.5, 0.5], ["O", "8a", 0.125, 0.125, 0.125], ["O", "48f", 0.4144, 0.125, 0.125]], "relaxed_in": "r²SCAN", "starting_structure": "a calculated one from the Materials Project"}, "values": {"gap_slope_with_pressure_meV_per_GPa": 41.1, "gap_slope_with_log_volume_eV": -7.59, "least_direct_gap_slope_with_log_volume_eV": -7.59, "log_moment_slope_with_log_volume": 0.02, "hydrostatic_bulk_modulus_GPa": 185}, "measured": ["Measured: bulk modulus 193 GPa (polycrystal, ultrasonic resonance)."], "ground_state": {"method": "r²SCAN", "program": "dft", "energy_above_hull_meV_per_atom": 0, "band_gap_eV": 3.61, "band_gap_with_spin_orbit_eV": 3.6, "magnetic_order": "antiferromagnetic"}, "notes_on_the_results": {"notes": ["With 2% less and more volume (steps of 0.02 in ln V), and the shape and atoms relaxed, in the same magnetic order, the pressure changes by +3.85 and −3.53 GPa, which is a bulk modulus of 185 GPa.", "The r²SCAN gap changes by +151 meV when squeezed and by −152 meV when stretched, so dE/d ln V is −7.59 eV and dE/dP is 41.1 meV per GPa.", "The gap stays direct, so the least direct gap has nearly the same slope.", "The integral of the spin density's size, which is 1.28 μB per atom, changes by −0.05% when squeezed and by +0.05% when stretched, so d ln m/d ln V is 0.02."]}, "run_times": {"this_property": ["r²SCAN relaxation in a fixed cell, 5 runs (22 atoms, 5×5×5 k-mesh, spin-polarised): from 25 s (1 step) to 2.5 min (3 steps) on 16 vCPUs, summing to 5.7 min.", "r²SCAN single point with band energies, 3 runs (22 atoms, 5×5×5 k-mesh, spin-polarised): from 19 s (bands at 18 k-points) to 23 s (bands at 51 k-points) on 16 vCPUs (AMD EPYC), summing to 63 s.", "Together these used 1.8 vCPU-hours."]}}